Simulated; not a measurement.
{"formula": "FeCo", "space_group": "Amm2", "property": "magnetocrystalline anisotropy and orbital moments", "method": {"name": "r²SCAN with spin–orbit coupling, in the projected form, by second variation, summed by tetrahedra", "program": "dft", "known_error": "On 20 ferromagnetic metals in our tests, given their measured structures and orders, it had the measured easy direction for 16 and the anisotropy constant within a factor of two for 10, but another order can reverse its sign. r²SCAN has no unique form for spins that can tilt. On 60 random magnets with small cells, in the DFT code but with smearing, older PAW data and coarser k-meshes, the spin–orbit part in its multicollinear form, which we trust less, differed from the projected form's by a median of 21%, and had the other sign for 6. In the projected form, second variation came within 10% of self-consistent runs for 56 of the 58 of those that had both."}, "notes": ["The anisotropy field is 2K/M, the magnetic hardness is √(K/μ₀M²), and the bound on the energy product is for a coercivity as large as that field.", "The anisotropy is for 0 K, and includes the dipolar energy. We haven't tested the orbital moments against measurements.", "An element's sites are numbered as they come in the structure.", "The remaining notes are on the crystal's structure and ground state.", "r²SCAN puts the magnetic metals Cr, Fe and Co too low in energy beside many of their compounds, so one that has been made can seem unstable, most of all where that element is among its competing phases.", "r²SCAN can give a metal moments that are too large, or that the real one lacks, and can choose the wrong order."], "values": {"anisotropy_constant_MJ_per_m3": 0.069, "anisotropy_energy_meV_per_magnetic_atom": 0.0049, "easy_axis": "a", "hard_axis": "c", "direction_is_clear_of_the_k_point_error": true, "anisotropy_field_T": 0.072, "magnetic_hardness_parameter": 0.12, "bound_on_the_energy_product_kJ_per_m3": 134, "spin_magnetisation_T": 2.4, "orbital_moments_μB": {"spins along a": {"Fe1": 0.056, "Fe2": 0.057, "Fe3": 0.053, "Co1": 0.074, "Co2": 0.068, "Co3": 0.079}, "spins along b": {"Fe1": 0.055, "Fe2": 0.055, "Fe3": 0.053, "Co1": 0.073, "Co2": 0.07, "Co3": 0.079}}}, "measured": ["Measured on Fe0.5Co0.5 (alloy): magnetic anisotropy constant -0.0068 MJ/m³ (293 K, K1).", "Measured on Fe0.5Co0.5 (alloy): magnetic anisotropy constant -0.0068 MJ/m³ (293 K, K1; composition in %).", "Measured on FeCo (phase not stated): saturation magnetisation 2.45 T (Permendur, nominal 50% Co).", "Measured on FeCo (bcc, Im-3m): saturation magnetisation 2.45 T (300 K)."], "structure": {"cell": {"a": 3.998, "b": 3.997, "c": 8.541}, "sites": [["Fe", "2a", 0, 0, 0], ["Fe", "2a", 0, 0, 0.3275], ["Fe", "2b", 0.5, 0, 0.5029], ["Co", "2a", 0, 0, 0.6661], ["Co", "2b", 0.5, 0, 0.1679], ["Co", "2b", 0.5, 0, 0.836]], "relaxed_in": "r²SCAN", "starting_structure": "a calculated one from the Alexandria database"}, "ground_state": {"method": "r²SCAN", "program": "dft", "energy_above_hull_meV_per_atom": 76, "magnetic_order": "ferromagnetic"}, "notes_on_the_results": {"notes": ["Spin–orbit coupling is added to the collinear state by second variation. In r²SCAN the spin moments within atomic spheres are Fe1 2.98, Fe2 2.88, Fe3 2.96, Co1 2.00, Co2 1.98, Co3 2.03 μB. The magnetic atoms are taken to be those of Fe1, Fe2, Fe3, Co1, Co2 and Co3.", "The easiest direction is a. Spins along b cost 0.0049 meV per magnetic atom more, and along c, the hardest, 0.0495. The barrier between the first two is K = 0.069 MJ/m³, to within about 0.021 from the k-points and how they are summed.", "In meV per magnetic atom, the energy along b less that along a is made of +0.0044 from spin–orbit coupling in second variation with smearing, +0.0006 from removing the smearing and −0.0001 from the dipolar fields between the atoms (without a sample's shape). Half the change in each element's spin–orbit energy is Fe +0.0107, Co −0.0063. That splits what two elements cause together equally between them, and would add up to the first part if second order were exact.", "Orbital moments are means over a site's atoms, projected on orthogonalised (Löwdin) atomic orbitals, in second variation, and positive where parallel to the atom's spin.", "The dipolar part is summed over the spin density of the run without spin–orbit coupling. It leaves out each atom's field on itself, taking an atom to be all the points that lie nearest to it.", "In its projected form, r²SCAN sees the spin density only along the direction that is being tested, so a tilt of the spins away from that direction has no exchange field.", "The finest k-mesh has 19,440 points. The directions' energies are summed on it by tetrahedra, which have no smearing but converge more slowly with the k-mesh. The density, the spin and orbital moments and the elements' shares have a Gaussian smearing of 0.1 eV. The PAW data and the cutoff, of 561 eV, are the defaults of the DFT code.", "The remaining notes are on the crystal's structure and ground state.", "The crystal lies 76 meV per atom above another structure of this formula, a measured one (COD 9004229) in space group Pm-3m."]}, "run_times": {"this_property": ["r²SCAN single point (6 atoms, 720 k-points, spin-polarised): 42 s on 4 vCPUs (Intel Xeon).", "NumPy and SciPy, dipolar sum over the spin density: 3 s on 4 vCPUs (Intel Xeon).", "r²SCAN single point with force-theorem magnetic anisotropy, continued from the converged state, 2 runs (6 atoms, 720 k-points, spin-polarised): 5.2 min (5,760-point k-mesh for the non-self-consistent bands) and 14 min (19,440-point k-mesh for the non-self-consistent bands) on 4 vCPUs (Intel Xeon).", "Together these used 81 vCPU-minutes."]}}